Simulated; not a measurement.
{"formula": "CaLaPdGa", "space_group": "F-43m", "property": "orbital make-up of the electronic states", "method": {"name": "r²SCAN, with Löwdin's projections of the states", "program": "our DFT code", "known_error": "In our tests on 61 crystals, our DFT code and VASP agreed within 0.05 eV on a centre and 1 point on a share nine times in ten, but another choice of orbitals often changes a share by 10 to 60% of itself, and typically moves a centre by 0.1 eV, or by 0.3 for an early metal's d and 0.7 for a metal's p."}, "notes": ["Our DFT code projects the states on free atoms' orbitals, made orthogonal by Löwdin's method, and our own script averages over energy, so counts and shares are approximate.", "A shell's centre is the mean energy of the middle 80% of its filled states, over all its element's atoms, and its marks are the means around their 10% and 90% points. Its count includes its share of the bonds, so a formally empty shell has one too.", "Energies are from the Fermi level, and states are counted down to −12 eV, or −17 for La 5d, Ga 4s and Ga 4p. A shell may have gaps between its marks, so its centre is a mean and needn't be a level. Weight in a distant band can pull a mark far out, and the centre too.", "Densities of states are of both spins, and are converged to about 5%, except beside narrow peaks and in dips. Those at the Fermi level are averaged over about 0.1 eV, so beside a steep edge they take in its tail.", "The rest of the states lies in shells that aren't named, such as most elements' outer s, or in no orbital, as between the atoms. Most metals' empty p shells aren't projected on, so their neighbours' counts and shares take in part of that weight.", "The empty d shell of Ca is projected on for the shares, and not for the counts.", "The d shells of Ca and La are wide enough to take in part of the neighbours' states, so their weight in the filled states and at the Fermi level can be too high.", "The f shell of La is empty in the free atom, so its count is mixed in from other states, and its weight in the filled states and at the Fermi level depends much on the projection."], "values": {"filled_shells": {"La 5d": {"electrons_per_atom": 2.4, "centre_eV": -1.86, "lower_mark_eV": -4.8, "upper_mark_eV": -0.3}, "La 4f": {"electrons_per_atom": 0.2, "centre_eV": -1.52, "lower_mark_eV": -3.2, "upper_mark_eV": -0.2}, "Pd 4d": {"electrons_per_atom": 9.4, "centre_eV": -2.74, "lower_mark_eV": -3.1, "upper_mark_eV": -2.1}, "Ga 4s": {"electrons_per_atom": 1.4, "centre_eV": -5.95, "lower_mark_eV": -6.5, "upper_mark_eV": -3.5}, "Ga 4p": {"electrons_per_atom": 2.4, "centre_eV": -1.37, "lower_mark_eV": -3.1, "upper_mark_eV": -0.2}}, "states_at_the_fermi_level_per_eV_per_atom": 0.74, "mean_states_per_eV_per_atom_in_ranges_from_the_fermi_level": {"−1.5 to 0 eV": 0.63, "−0.3 to 0 eV": 0.75, "0 to 0.3 eV": 0.6, "0 to 1.5 eV": 0.56}, "shares_at_the_fermi_level_percent": {"Ga 4p": 38, "La 5d": 29, "Pd 4d": 12, "Ca 3d": 8, "La 4f": 3, "Ga 4s": 1, "the rest": 9}, "states_at_the_fermi_level_per_eV_per_atom_of_its_element": {"Ca 3d": 0.25, "La 5d": 0.85, "La 4f": 0.097, "Pd 4d": 0.34, "Ga 4s": 0.024, "Ga 4p": 1.13}}, "structure": {"cell": {"a": 7.316}, "sites": [["Ca", "4a", 0, 0, 0], ["La", "4b", 0.5, 0.5, 0.5], ["Pd", "4c", 0.25, 0.25, 0.25], ["Ga", "4d", 0.75, 0.75, 0.75]], "relaxed_in": "r²SCAN", "starting_structure": "a calculated one from the Alexandria database"}, "ground_state": {"method": "r²SCAN", "program": "our DFT code", "energy_above_hull_meV_per_atom": 105, "magnetic_order": "none"}, "notes_on_the_results": {"notes": ["Within 1.5 eV of the Fermi level the density of states, per eV and atom and averaged over about 0.1 eV, is highest (1.44) at the upper end of that range. Within 1.5 eV of the Fermi level it is lowest (0.23) at the lower end of that range."]}, "run_times": {"this_property": ["Our DFT code, r²SCAN single point with density of states, 2 runs (4 atoms, 9×9×9 k-mesh, 16×16×16 k-mesh for the density of states): 41 s each on 4 vCPUs (Intel Xeon).", "Of these, the runs added for the analysis of the shells (methods run: r²SCAN) used 2.7 vCPU-minutes.", "Of these, the runs added for the analysis of the Fermi level (methods run: r²SCAN) used 2.7 vCPU-minutes.", "A calculation may also rest on runs that weren't added for it."]}}